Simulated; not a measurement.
{"formula": "FeTe2O5Br", "space_group": "P2_1/c", "property": "a calculation that gave no result", "of": "relaxed structure and ground state", "method": {"name": "rev-vdW-DF2", "program": "VASP 6.6.1", "in_general": "The crystal is relaxed with density functional theory in VASP, a plane-wave PAW code, using rev-vdW-DF2, a nonlocal van der Waals functional, with spin. DFT starts from a learned potential's guess (PET-MAD or PET-OMat) where that lies near the starting structure, and from the starting structure too where the guess goes far. A few collinear magnetic orders are tried wherever a moment survives, and the relaxation keeps the starting symmetry unless such an order lowers it. All this is at 0 K, for perfectly ordered crystals, without zero-point energy, spin–orbit coupling or a Hubbard U. VASP gives the energies, forces and stresses, and our own optimiser moves the atoms and the cell, with the stress corrected for the finite cutoff."}, "notes": ["Its times may leave out other runs that it had begun."], "structure": {"relaxed_in": null, "starting_structure": "a measured one from the Crystallography Open Database", "before_relaxation": {"space_group": "P2_1/c", "cell": {"a": 13.396, "b": 6.597, "c": 14.29, "beta": 108.12}, "sites": [["Fe", "4e", 0.0621, 0.2052, 0.1437], ["Fe", "4e", 0.1178, 0.0015, 0.4757], ["Te", "4e", 0.1083, 0.6904, 0.2137], ["Te", "4e", 0.197, 0.5167, 0.5191], ["Te", "4e", 0.2802, 0.2119, 0.3582], ["Te", "4e", 0.3624, 0.0342, 0.6384], ["Br", "4e", 0.3824, 0.6451, 0.7782], ["Br", "4e", 0.4348, 0.7174, 0.0434], ["O", "4e", 0.0119, 0.2437, 0.2538], ["O", "4e", 0.037, 0.5127, 0.1031], ["O", "4e", 0.089, 0.7015, 0.4479], ["O", "4e", 0.0973, 0.5774, 0.6362], ["O", "4e", 0.111, 0.2134, 0.0186], ["O", "4e", 0.1872, 0.0172, 0.3778], ["O", "4e", 0.2097, 0.2294, 0.7245], ["O", "4e", 0.2108, 0.0527, 0.8921], ["O", "4e", 0.2281, 0.5882, 0.0908], ["O", "4e", 0.3348, 0.2381, 0.545]]}}, "notes_on_the_results": {"notes": ["It was stopped before it finished."]}, "run_times": {"this_calculation": ["The learned potential PET-OMat, first guess at the structure, which DFT may not use (72 atoms): 17 s on 4 vCPUs (AMD EPYC).", "VASP, rev-vdW-DF2 single point (72 atoms, 9 k-points, spin-polarised, light settings): 18 min on 32 vCPUs (Intel Xeon).", "The learned potential PET-OMat, finite-difference Hessian to precondition DFT's relaxation (72 atoms): 34 s on 4 vCPUs (AMD EPYC).", "VASP, rev-vdW-DF2 relaxation, unfinished (72 atoms, 12 k-points, spin-polarised): 10 h on 32 vCPUs (Intel Xeon).", "Together these used 330 vCPU-hours."]}}